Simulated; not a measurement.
{"material": "amorphous SiO₂/largely crystalline HfO₂ with an oxide layer of 75% Zr and 25% Ca", "family": "dipole layers between amorphous silica and largely crystalline hafnia", "design": {"dopant": "Zr", "codopant": "Ca", "share": 25}, "added_cations_1e14_per_cm2": {"Ca": 1.81, "Zr": 5.44}, "method": "Learned potentials made this structure. NEP89 quenched the two films, and PET-MAD relaxed them, and then, with every mass set to 25 u, melted the middle of the stack at 5000 K, held it at 3200 K for 4.5 ps, cooled it to 1400 K in 9 ps and then to 100 K, and relaxed it. r²SCAN at 500 eV (PAW, Γ point, dipole correction) then relaxed it for up to 12 steps, towards 0.12 eV/Å. Atoms tagged 0 stayed where the potentials put them, and those tagged 2 moved as one body. The undoped stacks' and crystalline oxides' values were calculated beforehand in the DFT code, with the same PAW files. A threshold shift is the vacuum step of a blank, which is the same stack with a layer of HfO₂, less this stack's.", "check_against_measurements": "This method missed its check: for six elements, differences between mean shifts were 0.32 V off, where 0.25 was allowed and predicting no change gives 0.44. That supports a large change's direction, and not its size. The other quantities are unchecked. No measured shift was compared for Ca. No measured shift was compared for Zr.", "limits": "There is no silicon channel, gate metal or fixed charge, and the layer was put at the interface by hand. The potentials have no explicit long-range electrostatics. PET-MAD's energies favour large dipoles more than r²SCAN's do, so it probably exaggerates differences between layers. The slab's free faces can set its gap. The melt's height is fixed by an assumed volume for each oxide, which the added thickness mostly repeats.", "note": "This is one small glass. Its step scatters from glass to glass by 0.6 to 1.2 V, depending on the layer, so only the mean of many is a prediction. A state's shares are as the DFT code divides it among the atoms, and another division would give other shares.", "zero_of_the_shifts": "The blank only adds HfO₂ to HfO₂, which should shift nothing, yet its vacuum step lies 0.26 ± 0.05 V from that of the stack with no layer, for an unknown cause. So the zero of these shifts is unsure by about that much, and those from the blank were mostly more negative than the measured ones.", "threshold_shift_of_all_cells_V": {"mean": -0.308, "standard_error": 0.065, "cells": 126, "mean_from_the_stack_with_no_layer": -0.053}, "r2SCAN": {"vacuum_step_hafnia_less_silica_eV": -1.299, "slab_gap_eV": 4.121, "highest_filled_state_shares": {"O": 0.95, "Si": 0.0, "Hf": 0.04, "Zr": 0.0, "Ca": 0.0}, "lowest_empty_state_shares": {"O": 0.31, "Si": 0.0, "Hf": 0.11, "Zr": 0.58, "Ca": 0.0}, "threshold_shift_V": -0.361, "largest_force_left_eV_per_angstrom": 0.238, "dopants": {"Ca": {"effective_coordination_number": 5.17, "oxygen_bond_angstrom": 2.343, "share_of_its_oxygens_on_Si": 0.44, "share_of_its_oxygens_on_Hf": 0.56}, "Zr": {"effective_coordination_number": 5.13, "oxygen_bond_angstrom": 2.091, "share_of_its_oxygens_on_Si": 0.35, "share_of_its_oxygens_on_Hf": 0.73}}, "Si_O_Si_bridges": 41, "oxygens_on_one_Si": 14, "O_O_bonds": 0}, "structure_from_the_learned_potentials": {"cell_angstrom": [10.5, 10.5, 29.0], "elements": "O O O O O O Si O O O O Si O Si O O O O O O Si Si O O O Si O O Si Si O O Si O O O Si Si O O O Si O Si O Si O O O O O Si Si Si O O Si Si O Si O Si O Si O O O Si O O O Si O Hf Hf O O Hf O Hf Hf O O Hf O O Hf O O O O O Hf Hf Hf O O O O O O Hf O Hf O O O Hf O Hf O Hf Hf Hf O O Hf O O O O O O Hf O O O O O O O O Hf O O O Hf Hf O O Hf Hf O O O O O Zr O Ca O O O Zr O O O O Zr Zr Ca O Zr Zr O O", "tags": "0111001010010010101010111001010000101100101101000110011100100100110111011222112211222222211111112221222212221112211111212111122211211221212221111111111111111111111111", "positions_angstrom": [[5.513, 0.102, 5.631], [9.426, 0.933, 9.96], [10.273, 5.878, 12.23], [6.055, 7.064, 10.514], [1.048, 9.253, 6.395], [4.401, 6.578, 8.52], [4.355, 3.535, 9.749], [0.268, 1.223, 5.59], [5.767, 0.678, 12.589], [9.171, 1.807, 7.576], [7.974, 6.078, 5.462], [5.76, 2.149, 11.886], [6.774, 4.021, 6.44], [9.333, 6.546, 8.204], [7.302, 2.36, 11.299], [2.059, 8.61, 8.708], [8.307, 0.098, 12.06], [5.366, 3.629, 8.522], [9.484, 6.695, 9.807], [2.837, 3.448, 9.082], [5.014, 7.735, 9.469], [8.251, 4.642, 6.241], [1.924, 10.115, 11.154], [7.448, 5.11, 11.599], [4.7, 2.227, 10.662], [6.03, 10.327, 8.645], [4.247, 4.987, 6.477], [6.412, 10.291, 10.264], [10.263, 1.562, 8.729], [2.269, 8.738, 10.328], [8.074, 7.434, 7.649], [4.642, 2.486, 6.223], [9.298, 1.867, 5.956], [9.106, 3.44, 5.519], [9.708, 2.506, 12.092], [2.879, 0.58, 6.13], [6.771, 10.068, 11.896], [9.311, 8.557, 18.739], [4.71, 0.629, 8.105], [7.489, 8.835, 5.535], [2.341, 1.159, 13.453], [4.408, 0.924, 6.515], [3.863, 8.407, 10.417], [1.919, 10.193, 12.836], [7.22, 0.104, 7.592], [4.731, 4.58, 13.674], [5.75, 8.758, 8.408], [9.016, 5.047, 7.63], [2.831, 7.26, 6.574], [1.801, 3.332, 11.48], [2.806, 8.944, 13.295], [1.318, 0.357, 6.511], [1.547, 7.996, 7.301], [1.507, 3.752, 9.958], [5.047, 4.668, 15.279], [1.178, 5.328, 9.949], [7.268, 7.373, 6.216], [4.265, 6.544, 6.898], [6.734, 8.754, 12.836], [5.257, 3.793, 6.909], [1.049, 0.831, 8.048], [5.968, 5.704, 11.393], [5.643, 7.14, 6.255], [7.098, 10.354, 5.98], [4.786, 4.786, 10.697], [0.46, 9.926, 13.549], [0.276, 7.023, 7.584], [8.727, 1.473, 11.326], [5.317, 5.876, 12.898], [0.276, 2.991, 9.283], [8.124, 0.929, 5.318], [0.263, 6.38, 10.769], [9.0, 4.275, 16.575], [0.419, 1.811, 23.251], [0.42, 7.066, 23.249], [5.672, 2.964, 23.673], [8.979, 9.637, 19.928], [5.399, 3.342, 18.239], [9.174, 8.216, 23.674], [9.171, 9.651, 22.145], [0.604, 1.688, 19.63], [9.055, 1.871, 19.663], [2.165, 8.214, 23.675], [7.419, 7.067, 23.254], [7.419, 0.562, 21.665], [3.919, 0.562, 21.663], [2.17, 4.4, 22.153], [5.67, 8.215, 23.682], [9.17, 5.773, 23.623], [5.612, 4.642, 20.012], [10.034, 9.4, 17.522], [0.065, 7.518, 18.999], [5.78, 8.844, 18.236], [3.014, 5.09, 16.051], [7.449, 0.833, 19.655], [9.137, 5.105, 19.786], [7.423, 3.288, 21.858], [3.92, 5.813, 21.668], [0.423, 5.805, 21.67], [6.464, 2.575, 16.643], [0.421, 3.279, 21.86], [3.919, 7.064, 23.254], [5.667, 0.524, 23.619], [2.169, 9.649, 22.144], [0.464, 3.318, 18.475], [0.42, 8.529, 21.851], [2.173, 5.772, 23.624], [5.671, 4.404, 22.148], [9.562, 8.162, 14.896], [3.686, 0.738, 19.542], [0.136, 3.942, 14.25], [5.669, 9.652, 22.15], [9.174, 4.402, 22.152], [7.294, 5.899, 19.459], [5.512, 7.136, 19.25], [6.763, 4.914, 17.828], [0.203, 3.461, 16.374], [5.694, 9.87, 19.996], [2.168, 2.961, 23.681], [7.759, 3.667, 14.13], [3.92, 3.287, 21.863], [5.742, 1.948, 19.621], [2.154, 4.87, 20.042], [3.846, 5.947, 19.551], [3.977, 4.812, 17.852], [9.169, 0.521, 23.618], [3.921, 8.535, 21.865], [0.419, 0.555, 21.666], [3.919, 9.574, 17.944], [4.447, 0.54, 15.505], [7.419, 5.814, 21.67], [1.17, 5.227, 17.031], [10.223, 10.048, 15.452], [9.17, 2.963, 23.678], [5.668, 5.773, 23.622], [2.269, 9.69, 20.038], [7.42, 1.818, 23.247], [0.537, 5.402, 19.034], [7.419, 8.536, 21.863], [2.168, 0.519, 23.616], [3.919, 1.814, 23.249], [7.229, 4.577, 15.817], [2.404, 2.069, 20.266], [1.69, 0.682, 18.203], [8.137, 10.422, 15.163], [1.247, 7.658, 11.064], [2.627, 7.158, 18.582], [2.667, 1.125, 16.355], [2.317, 3.096, 15.69], [3.898, 8.746, 15.162], [7.358, 6.39, 15.069], [3.909, 1.96, 17.812], [5.276, 3.192, 13.027], [7.591, 8.271, 14.658], [7.91, 7.724, 18.507], [0.34, 1.452, 15.925], [6.978, 0.038, 17.826], [3.094, 4.569, 13.734], [8.91, 4.256, 12.726], [6.416, 0.652, 15.975], [1.07, 7.436, 13.754], [2.746, 6.828, 15.316], [1.758, 8.931, 18.209], [1.723, 3.069, 13.409], [6.098, 8.844, 16.082], [1.812, 9.632, 16.133]]}, "structure_after_r2SCAN": {"cell_angstrom": [10.5, 10.5, 29.0], "elements": "O O O O O O Si O O O O Si O Si O O O O O O Si Si O O O Si O O Si Si O O Si O O O Si Si O O O Si O Si O Si O O O O O Si Si Si O O Si Si O Si O Si O Si O O O Si O O O Si O Hf Hf O O Hf O Hf Hf O O Hf O O Hf O O O O O Hf Hf Hf O O O O O O Hf O Hf O O O Hf O Hf O Hf Hf Hf O O Hf O O O O O O Hf O O O O O O O O Hf O O O Hf Hf O O Hf Hf O O O O O Zr O Ca O O O Zr O O O O Zr Zr Ca O Zr Zr O O", "tags": "0111001010010010101010111001010000101100101101000110011100100100110111011222112211222222211111112221222212221112211111212111122211211221212221111111111111111111111111", "positions_angstrom": [[5.513, 0.102, 5.631], [9.474, 0.967, 10.0], [10.222, 5.818, 12.156], [6.024, 7.051, 10.479], [1.048, 9.253, 6.395], [4.401, 6.578, 8.52], [4.34, 3.506, 9.731], [0.268, 1.223, 5.59], [5.856, 0.72, 12.617], [9.171, 1.807, 7.576], [7.974, 6.078, 5.462], [5.825, 2.179, 11.856], [6.774, 4.021, 6.44], [9.333, 6.546, 8.204], [7.37, 2.394, 11.29], [2.059, 8.61, 8.708], [8.333, 0.128, 12.053], [5.366, 3.629, 8.522], [9.459, 6.69, 9.798], [2.837, 3.448, 9.082], [4.991, 7.749, 9.455], [8.251, 4.642, 6.241], [1.841, 10.12, 11.053], [7.275, 5.067, 11.596], [4.765, 2.211, 10.631], [6.03, 10.327, 8.645], [4.247, 4.987, 6.477], [6.416, 10.342, 10.25], [10.263, 1.562, 8.729], [2.252, 8.716, 10.314], [8.074, 7.434, 7.649], [4.642, 2.486, 6.223], [9.298, 1.867, 5.956], [9.106, 3.44, 5.519], [9.777, 2.54, 12.18], [2.879, 0.58, 6.13], [6.812, 10.094, 11.847], [9.063, 8.304, 18.364], [4.71, 0.629, 8.105], [7.489, 8.835, 5.535], [2.083, 1.01, 13.474], [4.408, 0.924, 6.515], [3.853, 8.423, 10.413], [1.733, 10.074, 12.716], [7.22, 0.104, 7.592], [4.52, 4.566, 13.526], [5.75, 8.758, 8.408], [9.016, 5.047, 7.63], [2.831, 7.26, 6.574], [1.818, 3.211, 11.398], [2.641, 8.828, 13.113], [1.318, 0.357, 6.511], [1.547, 7.996, 7.301], [1.494, 3.731, 9.92], [4.888, 4.671, 15.112], [1.18, 5.308, 9.926], [7.268, 7.373, 6.216], [4.265, 6.544, 6.898], [6.704, 8.695, 12.639], [5.257, 3.793, 6.909], [1.049, 0.831, 8.048], [5.828, 5.711, 11.35], [5.643, 7.14, 6.255], [7.098, 10.354, 5.98], [4.658, 4.788, 10.668], [0.235, 9.742, 13.28], [0.276, 7.023, 7.584], [8.797, 1.522, 11.374], [5.085, 5.933, 12.817], [0.257, 3.017, 9.22], [8.124, 0.929, 5.318], [0.245, 6.343, 10.728], [8.76, 4.221, 16.487], [0.132, 1.564, 22.841], [0.133, 6.819, 22.839], [5.385, 2.717, 23.262], [8.681, 9.366, 19.545], [5.118, 3.119, 17.87], [8.887, 7.968, 23.264], [8.884, 9.404, 21.735], [0.358, 1.365, 19.235], [8.786, 1.56, 19.205], [1.878, 7.966, 23.265], [7.132, 6.82, 22.844], [7.132, 0.314, 21.254], [3.632, 0.314, 21.252], [1.883, 4.153, 21.742], [5.383, 7.968, 23.271], [8.883, 5.526, 23.212], [5.34, 4.395, 19.626], [9.789, 9.206, 17.194], [-0.188, 7.273, 18.627], [5.524, 8.57, 17.833], [2.705, 4.896, 15.792], [7.161, 0.57, 19.233], [8.828, 4.818, 19.477], [7.136, 3.041, 21.448], [3.633, 5.566, 21.257], [0.136, 5.557, 21.259], [6.239, 2.387, 16.268], [0.134, 3.031, 21.45], [3.632, 6.817, 22.843], [5.38, 0.276, 23.209], [1.882, 9.402, 21.734], [0.191, 3.073, 18.214], [0.133, 8.281, 21.441], [1.886, 5.524, 23.214], [5.384, 4.157, 21.738], [9.376, 7.925, 14.691], [3.436, 0.502, 19.111], [-0.014, 4.083, 14.202], [5.382, 9.405, 21.74], [8.887, 4.155, 21.741], [7.016, 5.66, 19.085], [5.267, 6.895, 18.89], [6.453, 4.698, 17.459], [-0.101, 3.281, 16.172], [5.425, 9.62, 19.584], [1.881, 2.713, 23.27], [7.789, 3.155, 14.073], [3.633, 3.04, 21.453], [5.474, 1.71, 19.233], [1.894, 4.636, 19.668], [3.576, 5.722, 19.182], [3.68, 4.542, 17.54], [8.882, 0.274, 23.208], [3.634, 8.288, 21.454], [0.132, 0.307, 21.256], [3.678, 9.293, 17.516], [4.294, 0.227, 15.174], [7.132, 5.567, 21.26], [0.921, 5.018, 16.809], [9.941, 9.886, 15.153], [8.883, 2.716, 23.267], [5.381, 5.526, 23.212], [1.945, 9.5, 19.611], [7.133, 1.57, 22.837], [0.224, 5.161, 18.768], [7.132, 8.288, 21.453], [1.882, 0.272, 23.206], [3.632, 1.566, 22.838], [7.067, 4.281, 15.532], [2.149, 1.811, 19.841], [1.474, 0.468, 17.746], [7.888, 10.088, 14.858], [1.23, 7.617, 11.018], [2.413, 6.966, 18.233], [2.438, 0.898, 15.906], [2.015, 2.893, 15.445], [3.764, 8.458, 14.902], [7.656, 5.806, 14.272], [3.691, 1.705, 17.38], [5.278, 3.25, 12.941], [7.447, 7.887, 14.358], [7.68, 7.454, 18.104], [-0.032, 1.311, 15.554], [6.65, -0.199, 17.377], [2.902, 4.396, 13.584], [8.696, 4.387, 12.862], [6.218, 0.522, 15.527], [0.894, 7.311, 13.633], [2.487, 6.673, 15.144], [1.513, 8.693, 17.782], [1.335, 2.926, 13.249], [5.957, 8.255, 15.742], [1.543, 9.419, 15.742]]}, "run_times": ["melt and quench of 2 cells with the learned potential PET-MAD, 64 runs (166 atoms): 1,982 to 6,646 s each on 4 vCPUs (AMD EPYC, Intel Xeon).", "r²SCAN relaxation, 126 runs (166 atoms): 110 to 870 s each on 16 vCPUs (AMD EPYC, Intel Xeon).", "HSE06 single point, 4 runs (166 atoms): 451 to 991 s each on 16 vCPUs (AMD EPYC, Intel Xeon)."]}